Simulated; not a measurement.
{"step": "HCHO* → CH2* + O*", "covered_by": "PF3*, 3 in the cell, or 3.0 a nm²", "face": "Rh(111)", "about": "Part of a network of reactions for the thermal atomic layer deposition of Rh on itself. The slab was cut from the crystal at rev-vdW-DF2's lattice (a = 3.811 Å), and is 6.6 Å thick, with its lowest 50% of atoms held. In rev-vdW-DF2's tests of this slab with Cl, CO and an adatom, a finer k-mesh than the energies' moved an energy of adsorption by up to 0.01 eV (0.6%), a wider cell (where the site was the same) by 0.04 eV (2.1%), and more held layers by 0.06 eV (3.0%), where the percentages are of those energies' mean size. The clean slab has no moment in rev-vdW-DF2, but r²SCAN+rVV10 has a magnetic state that is 3 meV an atom lower, which isn't used.", "method": "Plane-wave PAW DFT in our DFT code. rev-vdW-DF2 made the structures and vibrations, from starts that learned potentials proposed, and r²SCAN+rVV10, optB88-vdW and RPBE are single points on those structures. optB88-vdW is close kin to rev-vdW-DF2, so their agreement shows little. RPBE has no dispersion, so it binds large fragments too weakly, to the slab and to each other. A star marks what is adsorbed. Energies are electronic, with no zero-point energy unless they say so. PET-MAD ran with D3 dispersion. The slab is Rh64, with its lowest 32 atoms held, in a cell of 1.01 nm² by 22.5 Å, with a dipole correction. Its k-mesh is 2×2 shifted for structures and 3×3 shifted for energies, which are extrapolated from a Gaussian smearing of 0.2 eV. Each energy had a search for lower electronic states. rev-vdW-DF2's also tested for a magnet, and the other methods have spin only where it found one. In a bond or a structure the slab's atoms are marked (s) and the layer's (l), and z is from the slab's highest atom under the layer alone. Atoms count as bonded within 1.22 times the sum of their covalent radii plus 0.1 Å, and hollows of different stacking aren't told apart. Wavenumbers are with the slab held still, so by the reduced mass the stretch of a bond to one of its atoms is too low, by up to about half where that atom is much the lighter. The layer is held still too, so the stretch of a heavy atom's bond to one of its light atoms can be several times too low. The layer's copies are spectators, and whatever the equation names is added to them. Every structure has that same count, which stay whole on the slab but are arranged anew, and its energy is taken against the layer alone, as its own search arranged it, which needn't be the lowest way. What is added can squeeze the spectators into the rest of a small cell, which can cost more than on a wide face at this coverage. Only a metal atom that is added, bare or in a complex, may bond to spectators, and not if one of its ligands is their like. Any other bond to one counts as another species, and so as another step. Whether such a layer would form, or last at a process's temperature, isn't tested here. Each reactant and product is at its lowest found, in a cell of its own with the whole layer.", "the_layer_alone_in_rev-vdW-DF2": {"copies_by_their_bonds": {"P to 1 Rh": 3}}, "search": "The learned potential PET-MAD began 18 scans and 40 guesses with the bonds half made, tried tops in 112 further arrangements of the spectators, and refined the lowest. DFT tried 3 of its lowest paths, and a lower one may exist. Moves between sites, of the spectators too, are taken to be faster than the step.", "known_errors": ["Against 15 barriers of small molecules on Ru, Rh, Ir and NiAl, derived from measurements (three are those of functionals that match molecular beams, one of them RPBE), the mean absolute error was 0.41 eV (46% of the mean size) in rev-vdW-DF2, 0.50 (55%) in r²SCAN+rVV10, 0.35 (39%) in optB88-vdW and 0.16 (18%) in RPBE. On average rev-vdW-DF2 put the 7 from the gas 0.56 eV (77%) too low, the 5 splittings on the surface 0.29 eV (31%) too low and the 3 recombinations 0.28 eV (22%) too high. In rev-vdW-DF2, 29 differences between them of over 0.2 eV (0.87 on average) were 58% off, and 86% had the right sign. So rev-vdW-DF2 missed our pass mark (0.2 eV and 25%, with differences under 50% off and 85% right in sign). RPBE met it. Trends between faces are barely tested. No measured case had a halogen, a precursor or a large ligand, or was on Mo or a silicide.", "That check is of clean faces. Among spectators only two values were checked, water's binding among O on Ru and CO's barrier to burning among O on Rh (with 0.44 of a layer, against the measured 0.5), and the mean absolute error was 0.18 eV (20% of the mean size) in rev-vdW-DF2, 0.33 (37%) in r²SCAN+rVV10, 0.18 (21%) in optB88-vdW and 0.27 (30%) in RPBE. These are too few for a pass.", "A lower arrangement may exist. A fragment that is no step's reactant has seldom had such a start.", "Of 161 random states and tops on covered faces, a search twice as long from another seed found one lower by over 0.1 eV for 29 (18%), by 1.12 eV at most, and only a higher one for 25. It found one for 1 of the 2 that had none.", "In 14 random cases with no spin in the narrower cells, VASP's r²SCAN+rVV10 gave the saddles' heights over their two ends within 0.008 eV of this program's on average (1.0% of their mean size), and 0.04 eV at worst."], "outcome": "The top is a saddle that was converged on DFT's forces, with a negative curvature along its mode. DFT relaxations from its two sides gave the structures before and after it. Those could stop at 0.05 eV/Å, so either may be a shelf and no true minimum.", "top_above_the_reactants_eV": {"covered": {"rev-vdW-DF2": 1.08, "r²SCAN+rVV10": 1.12, "optB88-vdW": 1.06, "RPBE": 1.13, "range": "0.07 eV, 6% of their mean size (0.06 eV without RPBE)"}, "clean": {"rev-vdW-DF2": 1.1, "r²SCAN+rVV10": 1.14, "optB88-vdW": 1.08, "RPBE": 1.13}}, "top_above_the_free_molecule_eV": {"covered": {"rev-vdW-DF2": -0.07, "r²SCAN+rVV10": -0.3, "optB88-vdW": -0.1, "RPBE": 0.85, "range": "1.15 eV, 348% of their mean size (0.23 eV without RPBE)", "signs": "differ, but only by RPBE's"}, "clean": {"rev-vdW-DF2": -0.03, "r²SCAN+rVV10": -0.25, "optB88-vdW": -0.03, "RPBE": 0.78}}, "top_above_the_products_eV": {"covered": {"rev-vdW-DF2": 1.32, "r²SCAN+rVV10": 1.46, "optB88-vdW": 1.19, "RPBE": 1.25, "range": "0.27 eV, 21% of their mean size (0.27 eV without RPBE)"}, "clean": {"rev-vdW-DF2": 1.43, "r²SCAN+rVV10": 1.58, "optB88-vdW": 1.32, "RPBE": 1.35}}, "reaction_energy_eV": {"covered": {"rev-vdW-DF2": -0.24, "r²SCAN+rVV10": -0.33, "optB88-vdW": -0.12, "RPBE": -0.12, "range": "0.21 eV, 104% of their mean size (0.21 eV without RPBE)", "signs": "agree"}, "clean": {"rev-vdW-DF2": -0.33, "r²SCAN+rVV10": -0.43, "optB88-vdW": -0.24, "RPBE": -0.23}}, "rise_of_the_top_from_the_clean_face_eV": {"rev-vdW-DF2": -0.04, "r²SCAN+rVV10": -0.04, "optB88-vdW": -0.07, "RPBE": 0.07, "range": "0.14 eV, of values near zero (0.03 eV without RPBE)", "signs": "differ, but only by RPBE's"}, "rates": {"about": "By transition-state theory, at kT/h over the highest in free energy of the top and the two sides, with no tunnelling, diffusion or count of equivalent paths. Where two fragments meet, a constant is per site, and is to be multiplied by both coverages. The adsorbate's atoms vibrate harmonically on a rigid slab, with imaginary modes and those under 50 cm⁻¹ raised to that, which understates the entropy of what is loosely bound. They leave out the layer's own vibrations and the entropy of its arrangements.", "°C": [200, 300, 400], "forward": {"rev-vdW-DF2_zero_point_change_to_the_top_eV": -0.08, "rev-vdW-DF2_prefactor_over_the_top_at_300_°C_per_s": "1.2e+13", "log10_rate_constant_per_s": {"rev-vdW-DF2": [2.3, 4.2, 5.6], "r²SCAN+rVV10": [1.9, 3.9, 5.3], "optB88-vdW": [2.5, 4.4, 5.8], "RPBE": [1.8, 3.8, 5.2], "range": [0.7, 0.6, 0.6], "range_without_RPBE": [0.6, 0.5, 0.5]}}, "backward": {"rev-vdW-DF2_zero_point_change_to_the_top_eV": 0.05, "rev-vdW-DF2_prefactor_over_the_top_at_300_°C_per_s": "1.5e+13", "log10_rate_constant_per_s": {"rev-vdW-DF2": [-1.5, 1.1, 2.9], "r²SCAN+rVV10": [-2.9, -0.1, 1.9], "optB88-vdW": [0.0, 2.3, 3.9], "RPBE": [-0.7, 1.7, 3.5], "range": [2.9, 2.4, 2.0], "range_without_RPBE": [2.9, 2.4, 2.0]}}, "from_the_gas": {"about": "Of an ideal gas that is trapped at every collision, and then either leaves or takes this step, on 15 sites a nm². It assumes a free way to where the path begins, which may be a ready hole in the layer, so the real chance may be orders of magnitude lower.", "collisions_per_site_and_s_at_10_Pa": [15000.0, 13000.0, 12000.0], "log10_chance_per_collision_if_the_way_in_is_free": {"rev-vdW-DF2": [-3.5, -3.5, -3.5], "r²SCAN+rVV10": [-1.1, -1.5, -1.8], "optB88-vdW": [-3.2, -3.3, -3.3], "RPBE": [-13.3, -11.6, -10.4], "range": [12.2, 10.1, 8.6], "range_without_RPBE": [2.4, 2.0, 1.7]}}}, "in_rev-vdW-DF2": {"apart": {"HCHO*": "C to 1 Rh; O to 2 Rh", "CH2*": "C to 3 Rh; H to 1 Rh", "O*": "O to 3 Rh"}, "along_the_path": {"before": {"eV_against_the_top_on_the_structures_mesh": -1.08, "parting_C1–O4_Å": 1.39, "bonded": "C to 1 Rh; O to 2 Rh"}, "top": {"eV_against_the_top_on_the_structures_mesh": 0.0, "parting_C1–O4_Å": 2.1, "bonded": "C to 1 Rh; O to 2 Rh"}, "after": {"eV_against_the_top_on_the_structures_mesh": -1.33, "parting_C1–O4_Å": 4.58, "bonded": "C to 3 Rh; H to 1 Rh; O to 3 Rh"}}, "at_the_top": {"bonds_to_the_slab_Å": {"C1–Rh(s)": [1.91], "O4–Rh(s)": [2.01, 2.01]}, "own_bonds_Å": {"C1–H2": 1.1, "C1–H3": 1.1}, "bader_charge_e": -0.66, "bader_charges_e": {"C1": -0.07, "H2": 0.08, "H3": 0.08, "O4": -0.75}, "work_function_eV": {"the_layer_alone": 5.61, "with_it": 5.44}, "wavenumbers_cm-1": "407i 142 165 317 476 564 592 666 917 1316 2967 3071", "to_the_nearest_spectators_Å": ["O4–P(l) 3.50", "O4–P(l) 3.51", "H2–F(l) 3.63"], "structure_Å": "C1 0.00 0.00 1.80; H2 0.38 0.85 2.38; H3 -0.55 -0.75 2.38; O4 -1.76 1.02 1.29; Rh(s) 0.62 -0.35 0.02; Rh(s) -2.09 -0.34 -0.15; Rh(s) -0.74 1.99 -0.15; P(l) -4.86 -0.37 2.14; P(l) -2.11 4.41 2.14; F(l) 3.30 2.94 2.91"}}, "doubts": ["The barrier to getting through the layer from the gas has no estimate here, and may be what limits this step."], "run_times": ["a search for a fragment's layers with the learned potential PET-MAD (96 atoms): 1,648 s on 16 vCPUs (AMD EPYC).", "anneals by molecular dynamics, and relaxations with a learned potential, and not DFT (76 atoms): 96 s on one shared H100.", "relaxations with a learned potential, and not DFT (76 atoms): 1 s on one shared H100.", "rev-vdW-DF2 relaxation of a slab in our DFT code, 5 runs (76 atoms): 60 to 160 s each on 16 vCPUs (AMD EPYC).", "rev-vdW-DF2 single point on a slab in our DFT code, with a search for lower electronic states, 3 runs (76 to 80 atoms): 48 to 277 s each on 16 vCPUs (AMD EPYC, Intel Xeon).", "a search for a fragment's poses with the learned potential PET-MAD (68 atoms): 93 s on 16 vCPUs (AMD EPYC).", "a search for a step's saddles with the learned potential PET-MAD, 2 runs (68 to 80 atoms): 934 to 1,637 s each on 16 vCPUs (AMD EPYC, Intel Xeon).", "a search for a fragment's poses among spectators with the learned potential PET-MAD (80 atoms): 437 s on 16 vCPUs (Intel Xeon).", "rev-vdW-DF2 search for a saddle and its ends in our DFT code, with the learned potential PET-MAD choosing the steps (80 atoms): 1,634 s on 16 vCPUs (Intel Xeon).", "r²SCAN+rVV10 single point on a slab in our DFT code, with a search for lower electronic states, 2 runs (76 to 80 atoms): 117 to 198 s each on 16 vCPUs (AMD EPYC, Intel Xeon).", "optB88-vdW single point on a slab in our DFT code, with a search for lower electronic states, 2 runs (76 to 80 atoms): 39 to 63 s each on 16 vCPUs (AMD EPYC).", "RPBE single point on a slab in our DFT code, with a search for lower electronic states, 2 runs (76 to 80 atoms): 44 to 52 s each on 16 vCPUs (AMD EPYC, Intel Xeon).", "rev-vdW-DF2 force constants of an adsorbate by finite differences in our DFT code (80 atoms): 1,044 s on 16 vCPUs (Intel Xeon)."]}